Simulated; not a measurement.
{"film": "amorphous In–Zn oxide (In:Zn = 1:5)", "defect": "an oxygen vacancy", "method": "Plane-wave PAW DFT in VASP 6.6.1, with the potentials In_d, Ga_d_GW, Zn, O and H, at 450 eV, in a periodic amorphous cell of about 72 metal atoms, made self-consistent at the one k-point (¼, ¼, ¼). Each run begins with a rough one in PBEsol, which in a charged cell gives a BRMIX warning, as it starts from neutral atoms. Every run is a single point at a structure that r²SCAN relaxed in our DFT code, in a cell that a learned potential had quenched. A defect's structure is a minimum from a search about one site. It needn't be the lowest there, nor its charge the stable one. The cell has one defect for about 100 O, and a uniform background cancels any charge. Its O are matched to the perfect film's by the least movement, which also names any vacant site, and a distance from the defect is from the nearest of that site and its H. r²SCAN and LAK are meta-GGAs, and HSE06 is a screened hybrid. A shift is a core electron's binding energy, as XPS sees it, less its element's mean in the perfect cell. An initial-state shift has no hole, and is that of the depth of r²SCAN's 1s level, for the metals too. A shift with the hole comes from the cost in total energy of taking an electron from one atom's O 1s, In 3d, Ga 2p or Zn 2p shell and out of the cell, while the valence electrons relax, without spin, and the atoms and the other core electrons are held. That cost less the 1s level's depth is set against its mean over eight O, or two atoms of that metal, drawn at random from the perfect cell, and the difference is added to the initial-state shift. A defect's cell is aligned with the perfect one on the levels of the half of the atoms that lie furthest from the defect. The atoms described are any hydroxyl's O, the nearest metal to any H on metal and, where electrons are trapped, the nearby metal or pair of metals whose spheres gain most s electrons in r²SCAN. Beside an H, those must also match the metals that hold the electrons in our DFT code. If that leaves no O or no metal, the most changed one is added, which is that within 4 Å whose 1s level the defect moves most, up or down. In, Ga and Zn count as bonded to O within 2.65, 2.35 and 2.5 Å, and to H within 2.45, 2.2 and 2.25, and H to O within 1.3.", "film's_making": "The film is modelled by 6 cubic, periodic and stoichiometric cells of 150 atoms, with no surface and no hydrogen of their own. A learned potential cooled each from a melt, at 30 K/ps from 1,900 to 700 K, at no pressure. Most compositions were cooled more slowly, but those like this one then tend to crystallise. 2 more of this film's cells were dropped for beginning to crystallise. r²SCAN relaxed the cells to zero pressure, though a cube keeps a shear stress of about 1 GPa, and aged them: it put a vacancy (neutral, and +2) or a proton at each O, or a hydride beside each metal atom, relaxed, undid that and relaxed again, and kept any form that was over 0.04 eV lower with no O–O or metal–metal bond. A wider search can still find lower ones. A sputtered or ALD film isn't made so, and its structure may differ.", "known_errors": "An initial-state shift can have the wrong sign beside a defect: in our first 450 or so defects, r²SCAN's hole added 0.4 to 1.0 eV at a hydroxyl, and took 0.3 to 1.0 eV from a metal with trapped electrons, 0.2 ± 0.1 from a hydride's metal and 0.1 ± 0.2 from an O beside a vacancy. Beside a charged defect that was alone, with no free carriers, the shifts would be roughly 0.2 eV higher for each positive charge and lower for each negative one, which can be 100% of them, and that isn't added. The few drawn atoms leave the zero of the shifts with a hole unsure by about 0.04 eV, or 8% of a shift of 0.5 eV. In five defects' cells, a cutoff of 600 eV or four k-points moved r²SCAN's shifts by at most 0.01 eV, or 2% of their mean size. Between gases, such shifts were within about 5% of those of PySCF with all electrons, though each metal had only two or three gases. No larger cell was tried, and no second code has repeated a film.", "lab_check": "Against hydroxyls' measured O 1s shifts in eight crystalline hydroxides and oxyhydroxides, r²SCAN's were 14% (0.16 eV) off on average, mostly too small, which passes our bar of 25%. LAK's and HSE06's were 12% off. In amorphous InGaZnO₄, ZnGa₂O₄ and ZnAl₂O₄, seven separations of O 1s from a metal's line, less the same in that metal's own oxide, were 92% (0.23 eV) off in r²SCAN, which misses that bar, though the sources themselves scatter by 0.1 to 0.3 eV. The shifts of metal–metal bonds in GaSe and InSe had the right sign and were 33% too small, but are too few for a test. No shift at a vacancy or a hydride was checked.", "series": "XPS shifts: oxygen vacancies in amorphous In–Zn oxide (In:Zn = 1:5)", "cell": {"name": "cell 1, site 148", "atoms_with_no_defect": "In12 Zn60 O78", "side_Å": 12.31, "film's_density_g/cm³": 5.92}, "charge": "+2", "metals_about_the_vacant_site_in_the_perfect_film": "Zn4", "atoms_within_4_Å_of_the_defect_or_described_below,_by_their_numbers_in_this_cell,_xyz_in_Å": "the vacant site: 0.00 0.00 0.00; Zn 14: 1.07 0.72 1.16; O 121: 0.57 1.40 -0.98; O 95: 1.33 -1.26 0.53; Zn 57: -1.30 0.85 -1.35; O 109: -0.55 1.57 2.03; O 105: -2.81 0.32 -0.09; Zn 40: 2.32 -1.39 -1.05; Zn 42: -2.44 -1.36 0.84; O 148: -1.22 -2.67 0.08; Zn 48: -0.81 -2.26 -1.75; Zn 44: -2.18 1.85 1.02; O 107: -1.58 -0.69 -2.55; Zn 41: 0.43 -2.90 1.08; Zn 27: 1.64 0.92 -2.60; O 111: 1.74 -0.17 2.87; O 114: 1.04 -2.39 -2.18; O 137: 2.70 2.04 0.85; Zn 16: 2.81 -1.41 1.78; O 143: -2.38 -0.68 2.72; In 5: 1.62 3.26 -0.60; O 108: 3.21 0.14 -1.88; O 92: -1.72 3.50 -0.03; O 146: -1.78 2.15 -2.78", "about_this_form": ["The perfect film here is a lower form of the cell, to which the search for this defect led, though the drawn atoms are the first form's."], "atoms": [{"line": "O 1s of atom 111", "is": "the most changed O within 4 Å", "neighbours_(and_how_many_O_each_metal_has)": "Zn at 1.89 Å (4 O), Zn at 1.92 Å (4 O), Zn at 1.96 Å (4 O), Zn at 2.04 Å (5 O)", "from_the_defect_Å": 3.36, "in_the_perfect_film": "Zn at 1.95 Å (4 O), Zn at 1.96 Å (4 O), Zn at 1.96 Å (4 O), Zn at 1.99 Å (4 O)", "moved_from_there_Å": 0.3, "initial-state_shift_in_r²SCAN_eV": -0.49, "of_which_the_change_from_the_perfect_film_eV": -0.59, "shift_with_the_hole_eV": {"r²SCAN": -0.4, "LAK": -0.46, "HSE06": -0.46}}, {"line": "Zn 2p of atom 57", "is": "the most changed metal within 4 Å", "neighbours": "O at 1.98, 1.99, 1.99 and 2.04 Å; nearest metal Zn at 2.71 Å", "from_the_defect_Å": 2.05, "in_the_perfect_film": "O at 2.01, 2.01, 2.03, 2.14 and 2.19 Å; nearest metal Zn at 2.69 Å", "moved_from_there_Å": 0.24, "initial-state_shift_in_r²SCAN_eV": 0.08, "of_which_the_change_from_the_perfect_film_eV": 0.29, "shift_with_the_hole_eV": {"r²SCAN": 0.03, "LAK": 0.08, "HSE06": 0.03}}], "other_atoms_within_4_Å": {"columns": "the atom (and its neighbours), its distance from the defect in Å, its initial-state shift in r²SCAN, and the change in that from the perfect film, in eV", "rows": ["Zn 14 (5 O, was 4 O) 1.73 -0.22 -0.09", "O 121 (InZn3, was In2Zn2) 1.81 0.13 0.33", "O 95 (Zn4) 1.91 -0.14 0.12", "O 109 (Zn4) 2.62 0.04 0.05", "O 105 (InZn3) 2.83 0.46 0.48", "Zn 40 (4 O) 2.90 -0.24 -0.23", "Zn 42 (4 O) 2.92 0.20 0.26", "O 148 (InZn3) 2.93 -0.09 0.10", "Zn 48 (4 O) 2.97 -0.58 -0.25", "Zn 44 (4 O) 3.03 -0.34 -0.01", "O 107 (Zn4) 3.08 -0.27 0.04", "Zn 41 (4 O) 3.13 -0.05 0.06", "Zn 27 (4 O) 3.21 0.19 0.17", "O 114 (Zn4) 3.39 -0.36 -0.01", "O 137 (In2Zn2) 3.49 -0.18 -0.28", "Zn 16 (4 O) 3.61 -0.22 0.20", "O 143 (InZn3) 3.68 0.05 -0.19", "In 5 (5 O) 3.69 0.01 0.05", "O 108 (Zn4) 3.73 -0.29 -0.36", "O 92 (Zn4) 3.90 -0.45 -0.10", "O 146 (Zn4) 3.94 -0.19 0.13"]}, "initial-state_shifts_in_r²SCAN_of_the_cell's_77_O": {"mean_change_from_the_perfect_film_of_the_13_within_4_Å_eV": -0.02, "greatest_eV": {"here": 1.02, "at_the_same_sites_in_the_perfect_film": 0.94}, "number_over_+0.8_eV": {"here": 1, "at_the_same_sites_in_the_perfect_film": 1}}, "rough_addition_to_the_shifts_beside_the_defect_if_it_were_alone,_with_no_background_or_free_carriers,_as_a_point_charge_in_the_film's_calculated_static_permittivity_eV": 0.45, "mean_seconds_for_one_hole_on_16_vCPUs,_with_the_last_two_starting_from_r²SCAN's_orbitals": {"the start in PBEsol": 141, "r²SCAN": 243, "LAK": 534, "HSE06": 2041}, "run_times": ["r²SCAN ground state, with core levels and field gradients, in VASP, 2 runs (149 to 150 atoms): 386 to 460 s each on 16 vCPUs (AMD EPYC, Intel Xeon).", "single points with a core hole in r²SCAN, then LAK, then HSE06, in VASP, 2 runs (149 atoms): 2,687 to 3,237 s each on 16 vCPUs (AMD EPYC, Intel Xeon).", "LAK ground state, with core levels and field gradients, in VASP (149 atoms): 557 s on 16 vCPUs (AMD EPYC).", "HSE06 ground state, with core levels and field gradients, in VASP (149 atoms): 1,704 s on 16 vCPUs (Intel Xeon)."]}